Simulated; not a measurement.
{"formula": "Ba6S2I3Br", "space_group": "C2/m", "property": "relaxed structure and formation energy", "method": {"name": "r²SCAN+rVV10", "program": "dft"}, "notes": ["A learned potential took the relaxation's first steps, and DFT finished it. No distortion of lower symmetry was looked for, except any that an order of spins or orbitals brings, so the crystal may be unstable against one.", "The values with spin–orbit coupling rest on a further run, with no atom moved. All the others leave it out.", "The hull is built from a list of measured and predicted phases of these elements, in the same method. Most of those were relaxed by a learned potential and then loosely by DFT, which in a few left the potential's cell as it was.", "The states at the Fermi level are averaged over about 0.1 eV.", "A label such as Ba1 counts that element's sites, in the structure's order.", "Our list of phases has no other structure of this formula, so none was compared."], "structure": {"cell": {"a": 8.012, "b": 13.921, "c": 8.414, "beta": 108.68}, "sites": [["Ba", "4i", 0.2221, 0, 0.2085], ["Ba", "8j", 0.2452, 0.3266, 0.2136], ["S", "4g", 0, 0.1676, 0], ["I", "2c", 0, 0, 0.5], ["I", "4h", 0, 0.3391, 0.5], ["Br", "2b", 0, 0.5, 0]], "relaxed_in": "r²SCAN+rVV10", "before_relaxation": {"source": "a calculated one from the Alexandria database", "space_group": "C2/m", "cell": {"a": 8.092, "b": 14.009, "c": 8.677, "beta": 108.06}, "sites": [["Ba", "4i", 0.2198, 0, 0.2058], ["Ba", "8j", 0.2443, 0.3257, 0.209], ["S", "4g", 0, 0.1672, 0], ["I", "2c", 0, 0, 0.5], ["I", "4h", 0, 0.338, 0.5], ["Br", "2b", 0, 0.5, 0]]}}, "values": {"formation_energy_eV_per_atom": -1.934, "energy_above_hull_meV_per_atom": 25, "cohesive_energy_eV_per_atom": 4.05, "band_gap_eV": 0.0, "states_at_fermi_level_per_eV_per_atom": 0.48, "unenhanced_sommerfeld_coefficient_mJ_per_K2_per_mol_of_atoms": 1.12, "density_g_per_cm3": 5.04, "volume_Å3_per_atom": 37.04, "magnetic_order": "none", "formation_energy_with_spin_orbit_eV_per_atom": -1.927, "band_gap_with_spin_orbit_eV": 0.0, "states_at_fermi_level_with_spin_orbit_per_eV_per_atom": 0.48, "dimensions_of_bonding": 3, "is_polar": false, "nearest_neighbours_Å": {"Ba–S": 3.11, "Ba–Br": 3.25, "Ba–I": 3.46}, "neighbours": {"Ba1": "2 S at 3.11 Å, 1 Br at 3.25 Å and 3 I (1 at 3.46 and 2 at 3.53 Å) [BaS₂BrI₃ octahedron, angles 79 to 97°]", "Ba2": "2 S at 3.12 Å, 1 Br at 3.26 Å and 3 I (1 at 3.48, 1 at 3.56 and 1 at 3.57 Å) [BaS₂BrI₃ octahedron, angles 80 to 95°]", "S": "6 Ba (2 at 3.11 and 4 at 3.12 Å)", "I1": "6 Ba (2 at 3.46 and 4 at 3.56 Å)", "I2": "6 Ba (2 at 3.48, 2 at 3.53 and 2 at 3.57 Å)", "Br": "6 Ba (2 at 3.25 and 4 at 3.26 Å)"}, "lowest_mixture_of_other_formulas": [{"formula": "Ba2SI", "space_group": "R-3m", "share_of_atoms": 0.667, "formation_energy_eV_per_atom": -2.049, "structure_is_from": "Alexandria"}, {"formula": "BaIBr", "space_group": "Pnma", "share_of_atoms": 0.25, "formation_energy_eV_per_atom": -2.372, "structure_is_from": "the Materials Project"}, {"formula": "Ba", "share_of_atoms": 0.083}], "energy_above_that_mixture_meV_per_atom": 25}, "notes_on_the_results": {"notes": ["Through its 2 S, 3 I and 1 Br, each Ba shares edges with 12 Ba, and corners with 6 Ba (Ba–S/Br/I–Ba 174 to 180°).", "The formation energy is relative to bcc Ba, orthorhombic S₈, solid I₂ and solid Br₂.", "No lower state came from starting with parallel or opposed spins."], "on_the_method": {"known_error": "On compounds with a large volume per atom in our tests, it missed measured formation enthalpies by 0.06 eV per atom and volumes by 1.7% on average. Its competing phases and elements may have used any of our builds. Put on one zero, their energies agreed within 0.13 meV per atom in nine of ten, but about one magnetic run in fifty ended in another state."}}, "run_times": {"relaxation_and_ground_state": ["The learned potential PET-MAD, first guess at the structure, which DFT may not use (12 atoms): 12 s on 4 vCPUs (AMD EPYC).", "r²SCAN+rVV10 single point (12 atoms, 3×3×3 k-mesh, spin-polarised): 28 s on 4 vCPUs (Intel Xeon).", "r²SCAN+rVV10 single point, 8 runs (12 atoms, 84 k-points, light settings): from 9 s to 46 s (spin-polarised) on 16 vCPUs (Intel Xeon), summing to 3.3 min.", "r²SCAN+rVV10 relaxation, 4 runs (12 atoms): from 21 s (100 k-points, 4 steps) to 57 s (100 k-points, spin-polarised, 6 steps) on 16 vCPUs, summing to 2.4 min.", "r²SCAN+rVV10 single point with band energies (12 atoms, 108 k-points, bands at 150 k-points): 27 s on 16 vCPUs (Intel Xeon).", "r²SCAN+rVV10 single point with density of states (12 atoms, 45 k-points, 360-point k-mesh for the density of states): 22 s on 16 vCPUs (Intel Xeon).", "r²SCAN+rVV10+SOC single point with density of states (12 atoms, 45 k-points, 360-point k-mesh for the density of states): 74 s on 16 vCPUs (Intel Xeon).", "Together these used 2.1 vCPU-hours."]}}